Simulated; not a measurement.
{"formula": "Na2Hg2IrO6", "space_group": "C2/m", "property": "magnetic ground state among collinear orders", "method": {"name": "r²SCAN", "program": "dft", "known_error": "On insulators without a U in our tests, it told rightly whether a magnet has a net moment or is an antiferromagnet in 124 of 135, missed measured ordered moments by 0.4 μB on average, and gave an order to 9 of 22 that really have none. Its competing phases and elements may have used any of our builds. Put on one zero, their energies agreed within 0.13 meV per atom in nine of ten, but about one magnetic run in fifty ended in another state."}, "notes": ["The moments are spins alone, and a site's is that within a sphere whose radius is about 0.4 of its atom's shortest bond. That holds only a third to three quarters of a 4d or 5d ion's spin.", "A label such as O1 counts that element's sites, in the structure's order.", "The values with spin–orbit coupling rest on a further run, with no atom moved and the spins started along c. All the others leave it out.", "With spin–orbit coupling a gap in r²SCAN is usually too narrow, so it needn't be nearer the real one than the gap without.", "The magnetic orders were compared without spin–orbit coupling, which is strong on Ir, and can change which is lowest."], "caution": "Some of these results are doubtful; see the notes after them.", "structure": {"cell": {"a": 5.775, "b": 9.942, "c": 5.861, "beta": 92.13}, "sites": [["Na", "4g", 0, 0.3393, 0], ["Hg", "4h", 0, 0.1539, 0.5], ["Ir", "2a", 0, 0, 0], ["O", "4i", 0.2578, 0, 0.8179], ["O", "8j", 0.1435, 0.1439, 0.1918]], "relaxed_in": "r²SCAN", "starting_structure": "a calculated one from the Alexandria database"}, "values": {"magnetic_order": "antiferromagnetic", "kind_of_order_is_decided_in_this_method": true, "net_moment_μB_per_formula_unit": 0.0, "site_moments_μB": {"Ir": [0.97, -0.97], "O1": [0.41, -0.41], "O2": [0.07, -0.07]}, "with_spin_orbit": {"sizes_of_spin_moments_μB": {"Ir": 0.92, "O": {"from": 0.06, "to": 0.4}}}, "without_it_on_the_same_k_points": {"sizes_of_spin_moments_μB": {"Ir": 0.97, "O": {"from": 0.06, "to": 0.41}}}, "list_of_orders": [{"order": "the ground state's order (spins opposed in half of the Ir–Ir pairs at 5.75 Å, all at 5.78 Å and all at 5.85 Å)", "energy_meV_per_magnetic_atom": -22}, {"order": "spins opposed in none of the Ir–Ir pairs at 5.75 Å, none at 5.78 Å and all at 5.85 Å", "energy_meV_per_magnetic_atom": -22}, {"order": "spins opposed in all of the Ir–Ir pairs at 5.75 Å, none at 5.78 Å and all at 5.85 Å", "energy_meV_per_magnetic_atom": -22}, {"order": "spins opposed in half of the Ir–Ir pairs at 5.75 Å, all at 5.78 Å and none at 5.85 Å", "energy_meV_per_magnetic_atom": -2.2}, {"order": "parallel spins", "energy_meV_per_magnetic_atom": 0}]}, "ground_state": {"method": "r²SCAN", "program": "dft", "energy_above_hull_meV_per_atom": 26}, "notes_on_the_results": {"notes": ["By their coarse meshes of k-points, the list's energies can be several meV off.", "Spins are opposed in half of the Ir–Ir pairs at 5.75 Å and in all at 5.78 Å. The spins form alternating (1 1 −1) layers, 3.9 Å apart.", "This is the lowest state found from seven collinear starts. The list's distances and energies, per Ir, are from rougher runs with fewer k-points, on the structure relaxed from parallel spins. With the two compared states relaxed and with the full k-points, this state lies 23 meV per Ir below parallel spins. The list leaves out further states, from −2.2 up.", "Without a U, the gap in r²SCAN of a compound with moments on an open d shell can be several times too narrow."]}}